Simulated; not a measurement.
{"formula": "CaIn2S4", "space_group": "P4_122", "property": "spin–orbit splittings at the band edges", "method": {"name": "r²SCAN with spin–orbit coupling", "program": "dft", "known_error": "In our tests on 11 semiconductors with no atom heavier than tellurium, r²SCAN's split-off energies were typically 5% under the measured ones (in Carrier and Wei, arXiv:cond-mat/0403409), while its gaps are usually too narrow, and its spin splittings have had only one test against measurement (Sakano et al., arXiv:1205.3005)."}, "notes": ["The bands, and so the gap, were made self-consistent with spin–orbit coupling, with no atom moved.", "The remaining notes are on the crystal's structure and ground state.", "The gap in r²SCAN is typically 20 to 30% too narrow, by our tests."], "caution": "Some of these results are doubtful; see the notes after them.", "structure": {"cell": {"a": 7.856, "c": 10.975}, "sites": [["Ca", "4a", 0, 0.2463, 0], ["In", "4b", 0.5, 0.2418, 0], ["In", "4c", 0.2587, 0.2587, 0.375], ["S", "8d", 0.0086, 0.2611, 0.7459], ["S", "8d", 0.2629, 0.4845, 0.9886]], "relaxed_in": "r²SCAN", "starting_structure": "a calculated one from the Alexandria database"}, "values": {"r²SCAN_gap_without_the_coupling_eV": 1.43, "r²SCAN_gap_with_the_coupling_eV": 1.41, "valence_top_at": "Γ", "conduction_bottom_at": "Γ", "valence_spin_splitting_meV": 0, "valence_spin_splitting_coefficient_α_eV_Å": "under 0.05", "conduction_spin_splitting_meV": 0, "conduction_spin_splitting_coefficient_α_eV_Å": "under 0.05"}, "measured": ["Measured on CaIn2S4 (Fd-3m): band gap 1.98 eV.", "Measured on CaIn2S4 (Fd-3m): optical gap 2.03 eV (powder, direct, hydrothermal microspheres, UV-Vis DRS Tauc plot)."], "ground_state": {"method": "r²SCAN", "program": "dft", "energy_above_hull_meV_per_atom": 33, "magnetic_order": "none"}, "notes_on_the_results": {"notes": ["Without the coupling, the valence edge at Γ has three levels within 58 meV. With it, the second pair of levels there lies 44 meV lower than the first, and the third 117 meV lower. The closest fit to one threefold level has a split-off energy of 85 meV. That doesn't count as a value, since without the coupling another level lies only 150 meV beyond them, and may be among those pairs.", "Without the coupling, the conduction edge isn't a threefold level that lies clear of the other bands, so it gets no split-off energy.", "Spins at the valence edge: the band's two branches lie within 1 meV of each other. Near Γ they have no splitting that is linear in k, or one with a coefficient under 0.05 eV Å. The fit gives about 0.009, which is too small to be resolved here.", "Spins at the conduction edge: the band's two branches lie within 1 meV of each other. Near Γ they have no splitting that is linear in k, or one with a coefficient under 0.05 eV Å."]}, "run_times": {"this_property": ["r²SCAN+SOC single point with band energies (28 atoms, 3×3×3 k-mesh, with a search for the band edges over many further k-points): 2.7 min on 16 vCPUs (AMD EPYC)."]}}